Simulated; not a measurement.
{"formula": "Pd5BiSb", "space_group": "P4/mmm", "property": "Bader charges", "method": {"name": "r²SCAN, with Bader's analysis of the density", "program": "our DFT code", "known_error": "In our tests on over 100 crystals, our DFT code's and VASP's mean charges of an element differed by 0.01 e in the median, and by about 0.3 e at most, in perchlorates, where our DFT code's match a calculation with all the electrons."}, "notes": ["A Bader charge is not an oxidation state: in a salt it's usually smaller, and in an alloy it also counts how the atoms share the space.", "Our own script averages the atoms' charges, and gives any maximum of the density on a bond between two like atoms of a non-metal or metalloid to those atoms.", "Electrons between the atoms, as in an electride, count as an atom's unless the density has a maximum there.", "The values leave out spin–orbit coupling."], "structure": {"cell": {"a": 4.16, "c": 7.331}, "sites": [["Pd", "1a", 0, 0, 0], ["Pd", "4i", 0, 0.5, 0.2789], ["Bi", "1c", 0.5, 0.5, 0], ["Sb", "1b", 0, 0, 0.5]], "relaxed_in": "r²SCAN", "starting_structure": "a calculated one from the Alexandria database"}, "values": {"mean_charges_e": {"Pd": -0.24, "Bi": 0.57, "Sb": 0.63}, "mean_basin_volumes_Å3": {"Pd": 17.8, "Bi": 19.7, "Sb": 17.9}}, "ground_state": {"method": "r²SCAN", "program": "our DFT code", "energy_above_hull_meV_per_atom": 46, "magnetic_order": "none"}, "run_times": {"this_property": ["Our DFT code, r²SCAN single point with Bader charges (7 atoms, 720 k-points): 22 s on 4 vCPUs (AMD EPYC)."]}}